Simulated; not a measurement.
{"material": "ZrO2 with uncompensated vacancies on 1.56% of the O sites, stress-free", "series": ["ZrO2 with n uncompensated anion vacancies, in a cell of 32 formula units, stress-free: the number n changes", "Fluorite oxides with 1 uncompensated anion vacancy, in a cell of 32 formula units, stress-free: the host changes"], "method": "Plane-wave PAW DFT in our DFT code, with static nuclei, in a neutral periodic cell of 32 formula units, Zr32O63. Structures were searched with the learned potential PET-MAD, which also proposed the steps, and relaxed on r²SCAN+rVV10's forces at the k-point (¼, ¼, ¼). Values in r²SCAN, PBEsol and LDA are each relaxed again in that functional, on its own lattice, and HSE06's are single points on the r²SCAN+rVV10 structures. Energies, gaps and charges are taken on four k-points that include Γ, after a search for lower electronic states, which also tries spin in the main method, and in the others if the gap is narrow. A gap is between the last filled and the first empty level there, a defect's included. The smooth cutoff is centred at 570 eV, or 510 eV in HSE06. The cell's edges are free and its angles held. The polar phase's long axis is a, its polar and spacer layers alternate along b, and its polar axis is c. Space groups are those of the pure oxides. The starting state was tested for a plateau by relaxing its atoms further, towards 0.001 eV/Å, and then its cell if they moved, and any fall of over 0.5 meV per formula unit was kept. The reversed states and any minimum on a route weren't tested so. Coordinations are Hoppe's effective ones, with their weighted bond lengths. The dopants' and vacancies' sites aren't searched again in the reversed state, so it can differ in energy. Uniform reversal is a climbing elastic band on which the rows of anions along c are held in step, as is the ions' net shift along a and b. The atoms are otherwise free. A barrier is its top over the starting state. That top wasn't tested for a second unstable direction, so a lower way may lie beside it. The polarisation is half the charge that a reversal moves along c, by Berry phases. Those phases, and the images' and the reversed state's energies, are at (¼, ¼, ¼). The steepest slope is the field along c at which the band's own path would run downhill throughout. Nothing is relaxed in a field, so it only estimates the intrinsic coercive field. Real films switch by nuclei and moving walls, at lower fields. The free path holds no atoms, and its barrier depends on the cell's size. It was searched with PET-MAD, on which its way between the saddles rests. The other methods have only the saddle that is highest in the main one. PET-MAD would relax an uncompensated vacancy as a charged one, so it searched with those filled, and DFT refined the summits with them empty. So a path that begins at such a vacancy wasn't looked for.", "known_errors": ["The checks against measurements give mean differences, for r²SCAN+rVV10 unless another method is named. Our marks were set beforehand. A value's is in brackets, and changes between compositions or stresses have to be within 50% of their size, with 80% going the right way.", "The polarisation by the tetragonal route, against spontaneous ones inferred from Y-doped HfO2 films: 12% off on 3 values (mark 20%). This met our marks.", "That polarisation, against √3 times the remanent one of (111) HfO2 films with Ce, Y or Zr: 2.1 times as large on 5 values (mark 20%); the changes are 46% off; 2 of 2 go the right way. This missed our marks. A remanent value counts only the part of a film that is polar and switches.", "The steepest slope of a uniform reversal's energy against its polarisation, on the route where it's least, against the coercive fields along c of (111) HfO2 films with Ce, Y or Zr: 7.7 times as large on 5 values (mark 50%). This missed our marks. Films switch by nuclei and moving walls.", "Barriers have no measured values. Other dopants weren't checked, nor the effects of vacancies or strain.", "VASP's r²SCAN+rVV10 differs by 4% on 22 barriers (of 74 meV per formula unit on average).", "In undoped crystals, on 24 barriers (of 106 meV per formula unit on average), the differences from the RPA are 5% for r²SCAN+rVV10, 7% for r²SCAN, 5% for PBEsol, 9% for LDA and 12% for HSE06.", "The free path is searched twice, the second time harder, and the lower sound one is kept. ", "Our DFT code warns that the Berry phases' mesh is coarse, but 2×2×4 k-points changed 15 polarisations by 0.3% at most.", "Another quasi-random arrangement of the dopants changed 48 uniform barriers by 11% on average, and 37 meV per formula unit at most."], "starting_state": {"r²SCAN+rVV10": {"a_b_c_A": [5.27, 5.061, 5.074], "volume_per_cation_site_A3": 33.84, "by_element": {"Zr": {"coordination": 6.6, "bond_A": 2.145, "bader_charge_e": 2.65}, "O": {"coordination": 3.4, "bond_A": 2.144, "bader_charge_e": -1.35}}, "mean_anion_shifts_from_fluorite_A": {"tetragonal_along_a": 0.363, "polar_along_c": 0.297, "antipolar_along_c": 0.29}}, "gap_eV": {"r²SCAN+rVV10": 1.69, "HSE06": 2.32}}, "uniform_reversal": {"by the tetragonal structure": {"motion": "The threefold oxygens go back through their fluorite sites, and the same layers end polar.", "barrier_meV_per_formula_unit": {"r²SCAN+rVV10": 41.3, "r²SCAN": 39.8, "PBEsol": 41.3, "LDA": 38.9, "HSE06": 39.5}, "polarisation_uC_per_cm2": {"r²SCAN+rVV10": 54.7, "r²SCAN": 52.4, "PBEsol": 55.4, "LDA": 57.6}, "steepest_slope_as_a_field_there_and_back_MV_per_cm": {"r²SCAN+rVV10": [10.7, 10.8], "r²SCAN": [10.3, 10.3], "PBEsol": [10.7, 11.0], "LDA": [11.0, 11.0]}, "reversed_state's_energy_meV_per_formula_unit": {"r²SCAN+rVV10": 0.1, "r²SCAN": 0.0, "PBEsol": 0.1, "LDA": 0.2}, "r²SCAN+rVV10": {"tetragonal_minimum": "yes", "anions'_mean_travel_against_the_cations_A": 0.595, "effective_charge_of_an_anion_over_that_travel_e": -1.97, "images": {"charge_switched_uC_per_cm2": [0.0, 7.1, 14.3, 21.5, 28.8, 40.4, 54.7, 69.2, 80.6, 87.8, 94.9, 102.0, 109.3], "energy_meV_per_formula_unit": [0.0, 6.1, 21.2, 35.8, 41.5, 33.3, 24.1, 33.4, 41.4, 35.8, 21.5, 6.5, 0.1], "largest_force_left_eV_per_A": 0.07}}, "top": {"r²SCAN+rVV10": {"a_b_c_A": [5.239, 5.088, 5.094], "volume_per_cation_site_A3": 33.94, "by_element": {"Zr": {"coordination": 6.2, "bond_A": 2.136, "bader_charge_e": 2.66}, "O": {"coordination": 3.2, "bond_A": 2.136, "bader_charge_e": -1.35}}, "mean_anion_shifts_from_fluorite_A": {"tetragonal_along_a": 0.307, "polar_along_c": 0.132, "antipolar_along_c": 0.097}}, "gap_eV": {"r²SCAN+rVV10": 1.6, "HSE06": 2.25}}}, "with the layers changing roles": {"motion": "The spacer layers turn polar as the polar ones turn into spacers. Halfway is the Pbcn structure, or the tetragonal one where the antipolar shift vanishes.", "barrier_meV_per_formula_unit": {"r²SCAN+rVV10": 41.4, "r²SCAN": 40.0, "PBEsol": 41.5, "LDA": 39.0, "HSE06": 39.7}, "polarisation_uC_per_cm2": {"r²SCAN+rVV10": 54.4, "r²SCAN": 52.4, "PBEsol": 55.2, "LDA": 57.3}, "steepest_slope_as_a_field_there_and_back_MV_per_cm": {"r²SCAN+rVV10": [10.7, 8.7], "r²SCAN": [10.6, 8.2], "PBEsol": [11.6, 9.0], "LDA": [10.9, 9.1]}, "reversed_state's_energy_meV_per_formula_unit": {"r²SCAN+rVV10": 7.8, "r²SCAN": 7.9, "PBEsol": 7.0, "LDA": 6.1}, "antipolar_shift_near_halfway_A": {"r²SCAN+rVV10": 0.0, "r²SCAN": 0.01, "PBEsol": 0.0, "LDA": 0.01}, "r²SCAN+rVV10": {"anions'_mean_travel_against_the_cations_A": 0.582, "effective_charge_of_an_anion_over_that_travel_e": -2.0, "images": {"charge_switched_uC_per_cm2": [0.0, 6.4, 12.5, 18.8, 25.5, 29.0, 41.0, 53.6, 65.7, 74.8, 80.9, 89.5, 96.0, 102.3, 108.8], "energy_meV_per_formula_unit": [0.0, 5.0, 17.1, 31.0, 40.3, 41.6, 32.6, 24.6, 29.8, 39.1, 41.0, 34.3, 23.1, 12.3, 7.8], "largest_force_left_eV_per_A": 0.06}}, "top": {"r²SCAN+rVV10": {"a_b_c_A": [5.238, 5.088, 5.094], "volume_per_cation_site_A3": 33.94, "by_element": {"Zr": {"coordination": 6.2, "bond_A": 2.136, "bader_charge_e": 2.66}, "O": {"coordination": 3.2, "bond_A": 2.136, "bader_charge_e": -1.35}}, "mean_anion_shifts_from_fluorite_A": {"tetragonal_along_a": 0.307, "polar_along_c": 0.131, "antipolar_along_c": 0.096}}, "gap_eV": {"r²SCAN+rVV10": 1.6, "HSE06": 2.25}}}, "across the cation planes": {"motion": "The threefold oxygens go on through a plane of cations, by the Pbcm structure. That moves charge the opposite way to the other two routes.", "barrier_meV_per_formula_unit": {"r²SCAN+rVV10": 119.6, "r²SCAN": 134.3, "PBEsol": 124.1, "LDA": 116.8, "HSE06": 155.8}, "polarisation_uC_per_cm2": {"r²SCAN+rVV10": 65.4, "r²SCAN": 67.1, "PBEsol": 65.3, "LDA": 64.9}, "steepest_slope_as_a_field_there_and_back_MV_per_cm": {"r²SCAN+rVV10": [13.1, 12.9], "r²SCAN": [14.1, 14.2], "PBEsol": [13.8, 13.9], "LDA": [13.4, 13.5]}, "reversed_state's_energy_meV_per_formula_unit": {"r²SCAN+rVV10": 0.1, "r²SCAN": 0.0, "PBEsol": 0.1, "LDA": 0.2}, "r²SCAN+rVV10": {"anions'_mean_travel_against_the_cations_A": 0.694, "effective_charge_of_an_anion_over_that_travel_e": -2.02, "images": {"charge_switched_uC_per_cm2": [0.0, 7.0, 15.3, 26.0, 38.0, 51.4, 65.6, 79.4, 92.6, 105.0, 115.4, 123.6, 130.9], "energy_meV_per_formula_unit": [0.0, 5.6, 22.8, 50.5, 82.4, 109.0, 119.5, 109.1, 82.6, 50.4, 23.0, 5.8, 0.1], "largest_force_left_eV_per_A": 0.07}}, "top": {"r²SCAN+rVV10": {"a_b_c_A": [5.302, 5.022, 4.935], "volume_per_cation_site_A3": 32.85, "by_element": {"Zr": {"coordination": 6.1, "bond_A": 2.129, "bader_charge_e": 2.64}, "O": {"coordination": 3.1, "bond_A": 2.116, "bader_charge_e": -1.34}}, "mean_anion_shifts_from_fluorite_A": {"tetragonal_along_a": 0.381, "polar_along_c": 0.627, "antipolar_along_c": 0.627}}, "gap_eV": {"r²SCAN+rVV10": 1.93, "HSE06": 2.54}}}}, "easiest_uniform_route": {"r²SCAN+rVV10": "by the tetragonal structure or with the layers changing roles (within 2 meV)", "r²SCAN": "by the tetragonal structure or with the layers changing roles (within 2 meV)", "PBEsol": "by the tetragonal structure or with the layers changing roles (within 2 meV)", "LDA": "by the tetragonal structure or with the layers changing roles (within 2 meV)", "HSE06": "by the tetragonal structure or with the layers changing roles (within 2 meV)"}, "lowest_free_path_found": {"search": "PET-MAD relaxed 14 paths, towards 3 reversed states. The one that was kept, by its r²SCAN+rVV10 top, began as the route with the layers changing roles, taken as a moving front. It has 2 high summits in PET-MAD, of which r²SCAN+rVV10 refined 2.", "barrier_meV_per_formula_unit": {"r²SCAN+rVV10": 40.7, "r²SCAN": 39.2, "PBEsol": 40.0, "LDA": 36.3, "HSE06": 39.1}, "r²SCAN+rVV10": {"barrier_eV_per_cell": 1.3, "barrier_over_the_lowest_uniform_one": 0.99, "rows_of_oxygen_at_the_top": {"under a fifth of the way": 8, "on their way": 8, "over four fifths of the way": 0}}, "top": {"r²SCAN+rVV10": {"a_b_c_A": [5.237, 5.087, 5.094], "volume_per_cation_site_A3": 33.93, "by_element": {"Zr": {"coordination": 6.3, "bond_A": 2.137, "bader_charge_e": 2.66}, "O": {"coordination": 3.2, "bond_A": 2.137, "bader_charge_e": -1.35}}, "mean_anion_shifts_from_fluorite_A": {"tetragonal_along_a": 0.307, "polar_along_c": 0.129, "antipolar_along_c": 0.096}}, "gap_eV": {"r²SCAN+rVV10": 1.6, "HSE06": 2.25}}}, "changes": {"from": "ZrO2, stress-free", "the barrier to uniform reversal by the tetragonal structure, in meV per formula unit": {"r²SCAN+rVV10": -0.9, "r²SCAN": -1.0, "PBEsol": -0.2, "LDA": -0.1, "HSE06": -1.6, "methods_agree_on_the_sign": "too close to tell"}, "the barrier to uniform reversal with the layers changing roles, in meV per formula unit": "Not compared, as the two cases' bands pass by different structures halfway.", "the barrier to uniform reversal across the cation planes, in meV per formula unit": {"r²SCAN+rVV10": -9.5, "r²SCAN": -8.1, "PBEsol": -10.7, "LDA": -13.9, "HSE06": -8.0, "methods_agree_on_the_sign": "yes"}, "the barrier on the lowest free path found, in meV per formula unit": {"r²SCAN+rVV10": -1.5, "r²SCAN": -1.6, "PBEsol": -1.6, "LDA": -2.0, "HSE06": -1.8, "methods_agree_on_the_sign": "too close to tell", "note": "The two paths lead to different reversed states, by different routes, which the methods can rank differently. The two paths differ in kind, as only one has its rows in step at its top."}, "the polarisation that reverses by the tetragonal structure, in μC/cm²": {"r²SCAN+rVV10": 1.0, "r²SCAN": 0.7, "PBEsol": 0.9, "LDA": 1.2, "methods_agree_on_the_sign": "yes"}, "the polarisation that reverses across the cation planes, in μC/cm²": {"r²SCAN+rVV10": -1.1, "r²SCAN": -0.7, "PBEsol": -0.9, "LDA": -1.2, "methods_agree_on_the_sign": "yes"}}, "r²SCAN+rVV10_structure_at_the_top_by_the_tetragonal_structure": {"cell_A": [[10.478, 0.0, 0.0], [0.0, 10.176, 0.0], [0.0, 0.0, 10.188]], "fractional_positions": {"Zr": "0.0049 0.0016 0.0118; 0.0079 0.0030 0.5088; 0.9926 0.2516 0.2656; 0.9927 0.2457 0.7608; 0.0085 0.5015 0.0108; 0.0076 0.5053 0.5125; 0.9944 0.7480 0.2619; 0.9936 0.7463 0.7605; 0.2423 0.0061 0.2552; 0.2429 0.0020 0.7616; 0.2524 0.2440 0.0146; 0.2582 0.2452 0.5096; 0.2455 0.5010 0.2611; 0.2432 0.5025 0.7606; 0.2577 0.7452 0.0098; 0.2572 0.7475 0.5094; 0.5068 0.0031 0.0099; 0.5065 0.0033 0.5099; 0.4933 0.2466 0.2599; 0.4920 0.2457 0.7611; 0.5073 0.5013 0.0103; 0.5063 0.5030 0.5107; 0.4930 0.7469 0.2598; 0.4931 0.7461 0.7606; 0.7448 0.0031 0.2620; 0.7429 0.0023 0.7605; 0.7592 0.2481 0.0116; 0.7548 0.2477 0.5124; 0.7434 0.5049 0.2619; 0.7426 0.5031 0.7607; 0.7582 0.7460 0.0095; 0.7550 0.7475 0.5112", "O": "0.1053 0.1302 0.3817; 0.1454 0.1344 0.6393; 0.1029 0.1372 0.8973; 0.0943 0.3777 0.1511; 0.1592 0.3860 0.4063; 0.0862 0.3906 0.6600; 0.1646 0.3913 0.9085; 0.1471 0.6309 0.1398; 0.1041 0.6325 0.3888; 0.1458 0.6340 0.6389; 0.1041 0.6332 0.8894; 0.0875 0.8953 0.1620; 0.1619 0.8883 0.4089; 0.0857 0.8909 0.6587; 0.1610 0.8877 0.9078; 0.3923 0.1158 0.1395; 0.3547 0.1151 0.3895; 0.3952 0.1156 0.6392; 0.3523 0.1161 0.8895; 0.3402 0.3604 0.1576; 0.4109 0.3608 0.4062; 0.3373 0.3606 0.6558; 0.4139 0.3602 0.9073; 0.3973 0.6147 0.1393; 0.3535 0.6145 0.3893; 0.3964 0.6160 0.6395; 0.3547 0.6162 0.8891; 0.3368 0.8580 0.1587; 0.4150 0.8564 0.4117; 0.3360 0.8598 0.6599; 0.4119 0.8605 0.9082; 0.6484 0.1334 0.1394; 0.6037 0.1344 0.3894; 0.6454 0.1319 0.6391; 0.6034 0.1333 0.8893; 0.5896 0.3887 0.1582; 0.6613 0.3902 0.4082; 0.5876 0.3875 0.6573; 0.6642 0.3892 0.9089; 0.6475 0.6346 0.1399; 0.6035 0.6338 0.3895; 0.6454 0.6324 0.6388; 0.6045 0.6327 0.8891; 0.5868 0.8909 0.1589; 0.6626 0.8907 0.4075; 0.5873 0.8878 0.6569; 0.6614 0.8885 0.9078; 0.9045 0.1220 0.1393; 0.8536 0.1200 0.3893; 0.8961 0.1152 0.6390; 0.8529 0.1152 0.8895; 0.8405 0.3655 0.1578; 0.9093 0.3649 0.4108; 0.8367 0.3581 0.6616; 0.9144 0.3585 0.9097; 0.8986 0.6193 0.1390; 0.8542 0.6202 0.3887; 0.8949 0.6158 0.6394; 0.8546 0.6138 0.8897; 0.8393 0.8651 0.1542; 0.9101 0.8643 0.4054; 0.8368 0.8595 0.6578; 0.9114 0.8581 0.9065"}}, "run_times": ["tighter r²SCAN+rVV10 relaxations of the phases in our DFT code, 4 runs (95 atoms): 45 to 130 s each on 8 vCPUs (AMD EPYC, Intel Xeon).", "one route's r²SCAN+rVV10 relaxations and elastic bands in our DFT code, with starts and steps from PET-MAD, 3 runs (95 atoms): 1,853 to 3,441 s each on 4 vCPUs (AMD EPYC).", "a search for paths with PET-MAD, and its r²SCAN+rVV10 saddles in our DFT code, 2 runs (95 atoms): 1,314 to 1,835 s each on 16 vCPUs (AMD EPYC, Intel Xeon).", "r²SCAN+rVV10 single points in our DFT code, with a search for lower electronic states and Bader charges (95 atoms): 1,069 s on 16 vCPUs (AMD EPYC).", "the phases, bands and saddle relaxed again in r²SCAN, in our DFT code, with steps from PET-MAD (95 atoms): 2,072 s on 8 vCPUs (AMD EPYC).", "tighter r²SCAN relaxations of the phases in our DFT code (95 atoms): 151 s on 8 vCPUs (AMD EPYC).", "r²SCAN single points in our DFT code, with a search for lower electronic states (95 atoms): 231 s on 16 vCPUs (AMD EPYC).", "the phases, bands and saddle relaxed again in PBEsol, in our DFT code, with steps from PET-MAD (95 atoms): 1,067 s on 8 vCPUs (AMD EPYC).", "tighter PBEsol relaxations of the phases in our DFT code (95 atoms): 253 s on 8 vCPUs (Intel Xeon).", "PBEsol single points in our DFT code, with a search for lower electronic states (95 atoms): 59 s on 16 vCPUs (AMD EPYC).", "the phases, bands and saddle relaxed again in LDA, in our DFT code, with steps from PET-MAD (95 atoms): 1,870 s on 8 vCPUs (AMD EPYC).", "tighter LDA relaxations of the phases in our DFT code (95 atoms): 272 s on 8 vCPUs (Intel Xeon).", "LDA single points in our DFT code, with a search for lower electronic states (95 atoms): 46 s on 16 vCPUs (AMD EPYC).", "HSE06 single points in our DFT code, with a search for lower electronic states (95 atoms): 48 s on one H200.", "r²SCAN+rVV10 single points in our DFT code, with a search for lower electronic states and Berry phases (95 atoms): 708 s on 16 vCPUs (AMD EPYC).", "r²SCAN single points in our DFT code, with a search for lower electronic states and Berry phases (95 atoms): 622 s on 16 vCPUs (AMD EPYC).", "PBEsol single points in our DFT code, with a search for lower electronic states and Berry phases (95 atoms): 218 s on 16 vCPUs (AMD EPYC).", "LDA single points in our DFT code, with a search for lower electronic states and Berry phases (95 atoms): 150 s on 16 vCPUs (AMD EPYC)."]}